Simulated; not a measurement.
{"material": "amorphous SiO₂/largely crystalline HfO₂ with an oxide layer of 75% Te and 25% Zr", "family": "dipole layers between amorphous silica and largely crystalline hafnia", "design": {"dopant": "Te", "codopant": "Zr", "share": 25}, "added_cations_1e14_per_cm2": {"Te": 5.44, "Zr": 1.81}, "method": "Learned potentials made this structure. NEP89 quenched the two films, and PET-MAD relaxed them, and then, with every mass set to 25 u, melted the middle of the stack at 5000 K, held it at 3200 K for 4.5 ps, cooled it to 1400 K in 9 ps and then to 100 K, and relaxed it. r²SCAN at 500 eV (PAW, Γ point, dipole correction) then relaxed it for up to 12 steps, towards 0.12 eV/Å. Atoms tagged 0 stayed where the potentials put them, and those tagged 2 moved as one body. The undoped stacks' and crystalline oxides' values were calculated beforehand in the DFT code, with the same PAW files. A threshold shift is the vacuum step of a blank, which is the same stack with a layer of HfO₂, less this stack's.", "check_against_measurements": "This method missed its check: for six elements, differences between mean shifts were 0.32 V off, where 0.25 was allowed and predicting no change gives 0.44. That supports a large change's direction, and not its size. The other quantities are unchecked. No measured shift was compared for Te. No measured shift was compared for Zr.", "limits": "There is no silicon channel, gate metal or fixed charge, and the layer was put at the interface by hand. The potentials have no explicit long-range electrostatics. PET-MAD's energies favour large dipoles more than r²SCAN's do, so it probably exaggerates differences between layers. The slab's free faces can set its gap. The melt's height is fixed by an assumed volume for each oxide, which the added thickness mostly repeats.", "note": "This is one small glass. Its step scatters from glass to glass by 0.6 to 1.2 V, depending on the layer, so only the mean of many is a prediction. A state's shares are as the DFT code divides it among the atoms, and another division would give other shares.", "zero_of_the_shifts": "The blank only adds HfO₂ to HfO₂, which should shift nothing, yet its vacuum step lies 0.26 ± 0.05 V from that of the stack with no layer, for an unknown cause. So the zero of these shifts is unsure by about that much, and those from the blank were mostly more negative than the measured ones.", "threshold_shift_of_all_cells_V": {"mean": -0.697, "standard_error": 0.067, "cells": 126, "mean_from_the_stack_with_no_layer": -0.439}, "r2SCAN": {"vacuum_step_hafnia_less_silica_eV": 0.434, "slab_gap_eV": 3.096, "highest_filled_state_shares": {"Si": 0.0, "O": 0.96, "Hf": 0.04, "Zr": 0.0, "Te": 0.0}, "lowest_empty_state_shares": {"Si": 0.05, "O": 0.45, "Hf": 0.0, "Zr": 0.01, "Te": 0.49}, "threshold_shift_V": -1.974, "largest_force_left_eV_per_angstrom": 0.085, "dopants": {"Te": {"effective_coordination_number": 3.23, "oxygen_bond_angstrom": 1.916, "share_of_its_oxygens_on_Si": 0.32, "share_of_its_oxygens_on_Hf": 0.58}, "Zr": {"effective_coordination_number": 4.93, "oxygen_bond_angstrom": 2.066, "share_of_its_oxygens_on_Si": 0.56, "share_of_its_oxygens_on_Hf": 0.44}}, "Si_O_Si_bridges": 42, "oxygens_on_one_Si": 12, "O_O_bonds": 0}, "structure_from_the_learned_potentials": {"cell_angstrom": [10.5, 10.5, 30.0], "elements": "Si O Si O O O O Si Si Si O Si Si O O O O O Si O O O Si Si O O Si O O Si Si O Si O O O O O Si O O Si O O O O O Si Si O O O O Si Si O O O O O O Si Si O O O O Si O Si O O O Hf Hf O Hf Hf O Hf Hf O O O O O O O O O Hf Hf Hf O O O O O O O Hf Hf Hf Hf O O O O Hf O O O Hf O O Hf O O O O O Hf O O O O O Hf O O O O Hf O Hf Hf Hf Hf O O O O O Hf Zr Te O O O Te Zr Te O O O O O O O Te O O O Te O O Te O", "tags": "111110010000110110011101010101100001001110000101001011000001110010111011222111211211211111222111121211121212111112122212112122121112111112111221111111111111111111111111", "positions_angstrom": [[7.356, 6.806, 9.926], [1.504, 4.348, 18.573], [0.6, 3.862, 10.582], [3.322, 1.048, 12.105], [7.11, 0.756, 9.493], [4.228, 0.771, 6.028], [3.615, 0.023, 8.383], [0.674, 6.808, 10.052], [8.544, 1.323, 6.144], [1.654, 8.799, 6.649], [7.317, 7.693, 6.126], [6.32, 3.353, 6.181], [0.687, 3.394, 15.513], [6.778, 3.447, 10.007], [10.498, 6.438, 8.57], [9.4, 6.932, 13.65], [8.666, 6.945, 10.92], [3.289, 8.769, 6.479], [4.272, 9.977, 6.998], [6.681, 8.277, 10.148], [0.747, 0.191, 12.106], [0.31, 2.078, 14.624], [1.027, 1.058, 5.86], [6.263, 2.116, 9.205], [3.034, 5.487, 8.045], [4.906, 1.806, 10.132], [7.544, 6.204, 6.768], [2.279, 6.944, 10.012], [8.376, 9.32, 8.009], [4.72, 0.67, 11.327], [8.57, 7.635, 12.476], [3.107, 3.1, 7.155], [0.102, 6.146, 6.99], [7.594, 2.522, 5.596], [7.888, 10.376, 5.729], [4.502, 9.72, 10.652], [9.104, 5.886, 6.461], [1.35, 9.315, 8.19], [1.83, 1.289, 11.53], [9.631, 0.006, 10.055], [9.65, 3.334, 11.09], [2.081, 4.222, 7.69], [1.308, 1.248, 7.465], [0.946, 4.78, 6.682], [2.177, 1.953, 5.082], [1.48, 2.882, 11.663], [8.712, 1.345, 7.789], [5.094, 8.251, 10.485], [7.343, 9.203, 6.729], [6.665, 4.953, 6.188], [5.919, 0.571, 12.375], [1.139, 9.95, 5.602], [4.581, 7.349, 9.228], [3.516, 6.153, 9.407], [8.544, 0.18, 8.913], [5.803, 9.532, 7.12], [6.145, 2.661, 7.659], [0.892, 7.412, 6.34], [7.179, 6.339, 8.347], [8.322, 1.614, 13.294], [1.286, 3.749, 9.094], [10.246, 9.648, 11.295], [2.012, 0.276, 8.577], [4.918, 3.121, 5.344], [0.535, 5.452, 10.96], [10.025, 1.533, 5.5], [1.802, 0.938, 9.974], [5.564, 7.128, 13.2], [4.059, 4.874, 10.292], [3.613, 2.255, 5.854], [6.517, 5.785, 10.881], [4.692, 7.451, 11.849], [1.987, 9.679, 23.07], [8.993, 8.008, 24.2], [0.254, 5.571, 22.592], [1.761, 7.191, 18.694], [9.017, 2.684, 21.97], [0.173, 5.801, 18.684], [9.003, 4.582, 23.097], [1.623, 8.489, 17.167], [5.434, 7.754, 20.35], [7.244, 6.763, 24.328], [1.584, 10.347, 15.823], [7.294, 1.096, 21.769], [5.491, 1.616, 23.774], [3.732, 6.48, 20.69], [7.156, 8.862, 20.868], [3.718, 9.125, 20.626], [2.262, 7.859, 15.298], [5.449, 1.711, 19.948], [3.734, 0.28, 23.607], [7.235, 0.28, 23.618], [5.491, 8.016, 24.193], [5.798, 6.95, 18.546], [3.749, 3.651, 21.561], [0.256, 6.467, 16.692], [0.377, 9.032, 20.796], [3.746, 9.202, 24.91], [7.675, 5.62, 16.293], [8.994, 1.612, 23.79], [0.267, 0.404, 19.77], [8.747, 2.759, 18.07], [3.637, 0.504, 19.753], [3.754, 5.574, 22.59], [7.248, 3.618, 21.579], [1.993, 1.616, 23.772], [7.153, 6.201, 20.62], [1.982, 7.109, 22.393], [5.608, 2.492, 17.726], [3.783, 1.103, 21.778], [9.154, 4.54, 18.928], [6.899, 3.819, 18.422], [2.009, 2.667, 21.956], [5.504, 4.588, 23.087], [8.934, 7.134, 18.79], [0.233, 0.278, 23.617], [5.484, 7.108, 22.387], [3.743, 6.761, 24.331], [7.277, 1.215, 18.066], [0.239, 9.198, 24.918], [5.633, 5.559, 13.561], [7.195, 0.28, 19.897], [7.233, 9.201, 24.918], [10.266, 1.262, 17.638], [2.003, 4.586, 23.088], [0.244, 6.757, 24.337], [9.098, 1.983, 19.909], [7.259, 5.572, 22.59], [0.268, 3.654, 21.57], [1.859, 9.9, 18.826], [7.088, 2.538, 15.912], [5.493, 9.681, 23.058], [6.466, 4.355, 15.096], [8.973, 9.917, 19.51], [7.386, 5.797, 18.609], [9.032, 8.094, 20.544], [5.484, 2.665, 21.952], [1.99, 8.011, 24.198], [1.976, 1.636, 20.087], [2.181, 3.406, 16.122], [0.147, 1.077, 21.77], [8.996, 7.105, 22.392], [8.987, 9.675, 23.072], [2.101, 7.921, 20.52], [9.604, 3.132, 13.138], [6.657, 1.274, 14.131], [4.264, 10.28, 15.3], [0.387, 8.279, 10.71], [5.612, 9.62, 19.105], [5.19, 9.584, 17.116], [9.499, 5.766, 15.301], [5.566, 4.235, 11.301], [7.034, 7.754, 12.974], [3.712, 8.55, 17.423], [5.838, 2.897, 13.674], [10.18, 9.081, 17.027], [3.865, 3.219, 18.532], [8.312, 4.341, 13.977], [0.252, 6.376, 20.662], [3.219, 9.1, 14.284], [9.096, 9.175, 12.315], [4.375, 0.757, 17.666], [9.933, 3.747, 16.508], [10.237, 0.186, 16.02], [4.959, 3.976, 16.352], [4.788, 7.916, 14.375], [3.057, 4.524, 17.481], [0.414, 4.514, 14.318]]}, "structure_after_r2SCAN": {"cell_angstrom": [10.5, 10.5, 30.0], "elements": "Si O Si O O O O Si Si Si O Si Si O O O O O Si O O O Si Si O O Si O O Si Si O Si O O O O O Si O O Si O O O O O Si Si O O O O Si Si O O O O O O Si Si O O O O Si O Si O O O Hf Hf O Hf Hf O Hf Hf O O O O O O O O O Hf Hf Hf O O O O O O O Hf Hf Hf Hf O O O O Hf O O O Hf O O Hf O O O O O Hf O O O O O Hf O O O O Hf O Hf Hf Hf Hf O O O O O Hf Zr Te O O O Te Zr Te O O O O O O O Te O O O Te O O Te O", "tags": "111110010000110110011101010101100001001110000101001011000001110010111011222111211211211111222111121211121212111112122212112122121112111112111221111111111111111111111111", "positions_angstrom": [[7.316, 6.804, 9.91], [1.395, 4.243, 18.274], [0.581, 3.842, 10.52], [3.299, 1.062, 12.065], [7.118, 0.766, 9.489], [4.228, 0.771, 6.028], [3.615, 0.023, 8.383], [0.655, 6.796, 10.061], [8.544, 1.323, 6.144], [1.654, 8.799, 6.649], [7.317, 7.693, 6.126], [6.32, 3.353, 6.181], [0.617, 3.305, 15.246], [6.765, 3.461, 10.003], [10.498, 6.438, 8.57], [9.42, 6.926, 13.508], [8.637, 6.95, 10.864], [3.289, 8.769, 6.479], [4.272, 9.977, 6.998], [6.646, 8.286, 10.1], [0.726, 0.162, 12.084], [0.222, 1.99, 14.369], [1.027, 1.058, 5.86], [6.267, 2.131, 9.216], [3.034, 5.487, 8.045], [4.888, 1.793, 10.081], [7.544, 6.204, 6.768], [2.255, 6.96, 10.006], [8.376, 9.32, 8.009], [4.674, 0.656, 11.265], [8.519, 7.634, 12.41], [3.107, 3.1, 7.155], [0.102, 6.146, 6.99], [7.594, 2.522, 5.596], [7.888, 10.376, 5.729], [4.41, 9.718, 10.574], [9.104, 5.886, 6.461], [1.35, 9.315, 8.19], [1.796, 1.281, 11.526], [9.648, -0.002, 10.028], [9.611, 3.284, 10.872], [2.081, 4.222, 7.69], [1.308, 1.248, 7.465], [0.946, 4.78, 6.682], [2.177, 1.953, 5.082], [1.408, 2.866, 11.635], [8.712, 1.345, 7.789], [5.054, 8.277, 10.402], [7.343, 9.203, 6.729], [6.665, 4.953, 6.188], [5.894, 0.45, 12.266], [1.139, 9.95, 5.602], [4.541, 7.374, 9.147], [3.496, 6.173, 9.403], [8.544, 0.18, 8.913], [5.803, 9.532, 7.12], [6.145, 2.661, 7.659], [0.892, 7.412, 6.34], [7.179, 6.339, 8.347], [8.261, 1.514, 13.068], [1.307, 3.727, 9.064], [10.213, 9.635, 11.285], [2.012, 0.276, 8.577], [4.918, 3.121, 5.344], [0.521, 5.421, 10.934], [10.025, 1.533, 5.5], [1.778, 0.94, 9.963], [5.506, 7.068, 13.087], [4.016, 4.92, 10.315], [3.613, 2.255, 5.854], [6.471, 5.786, 10.843], [4.659, 7.462, 11.749], [1.833, 9.532, 22.725], [8.839, 7.861, 23.855], [0.1, 5.424, 22.247], [1.626, 7.076, 18.386], [8.866, 2.547, 21.635], [0.036, 5.68, 18.403], [8.849, 4.434, 22.752], [1.467, 8.332, 16.84], [5.275, 7.609, 20.005], [7.09, 6.616, 23.983], [1.45, 10.207, 15.478], [7.14, 0.961, 21.424], [5.338, 1.468, 23.429], [3.584, 6.35, 20.337], [6.999, 8.728, 20.523], [3.571, 8.997, 20.297], [2.08, 7.708, 14.962], [5.304, 1.588, 19.601], [3.58, 0.133, 23.262], [7.082, 0.132, 23.274], [5.337, 7.869, 23.848], [5.665, 6.844, 18.186], [3.596, 3.516, 21.22], [0.173, 6.393, 16.42], [0.238, 8.925, 20.465], [3.592, 9.055, 24.565], [7.578, 5.543, 16.023], [8.84, 1.464, 23.445], [0.117, 0.288, 19.436], [8.606, 2.642, 17.725], [3.463, 0.368, 19.41], [3.6, 5.427, 22.245], [7.094, 3.483, 21.234], [1.839, 1.468, 23.427], [6.98, 6.063, 20.279], [1.828, 6.962, 22.048], [5.463, 2.364, 17.513], [3.631, 0.967, 21.427], [9.023, 4.417, 18.59], [6.773, 3.709, 18.119], [1.852, 2.533, 21.627], [5.35, 4.441, 22.742], [8.81, 7.02, 18.476], [0.079, 0.13, 23.272], [5.33, 6.961, 22.043], [3.59, 6.614, 23.986], [7.12, 1.072, 17.737], [0.085, 9.05, 24.574], [5.556, 5.46, 13.321], [7.038, 0.132, 19.569], [7.079, 9.054, 24.574], [10.142, 1.153, 17.282], [1.849, 4.438, 22.744], [0.09, 6.61, 23.992], [8.959, 1.86, 19.557], [7.105, 5.425, 22.245], [0.114, 3.528, 21.219], [1.719, 9.784, 18.486], [7.16, 2.496, 15.664], [5.339, 9.534, 22.713], [6.395, 4.253, 14.912], [8.824, 9.798, 19.186], [7.255, 5.689, 18.304], [8.896, 7.99, 20.226], [5.332, 2.534, 21.633], [1.836, 7.864, 23.854], [1.82, 1.516, 19.748], [2.108, 3.323, 15.846], [-0.007, 0.955, 21.43], [8.843, 6.958, 22.047], [8.833, 9.528, 22.728], [1.957, 7.804, 20.211], [9.505, 3.064, 12.92], [6.646, 1.175, 13.974], [4.134, 10.159, 14.959], [0.352, 8.257, 10.726], [5.43, 9.496, 18.767], [5.044, 9.459, 16.791], [9.427, 5.666, 15.07], [5.522, 4.245, 11.304], [6.99, 7.692, 12.947], [3.552, 8.445, 17.046], [5.787, 2.765, 13.503], [10.031, 8.978, 16.69], [3.731, 3.124, 18.272], [8.209, 4.308, 13.679], [0.105, 6.264, 20.338], [3.103, 8.931, 14.011], [9.013, 9.187, 12.257], [4.236, 0.638, 17.314], [9.849, 3.681, 16.211], [10.123, 0.07, 15.686], [4.863, 3.836, 16.085], [4.661, 7.736, 14.278], [2.95, 4.431, 17.222], [0.338, 4.428, 14.053]]}, "run_times": ["melt and quench of 2 cells with the learned potential PET-MAD, 64 runs (168 atoms): 2,189 to 7,628 s each on 4 vCPUs (AMD EPYC, Intel Xeon).", "r²SCAN relaxation, 128 runs (168 atoms): 124 to 956 s each on 16 vCPUs (AMD EPYC, Intel Xeon).", "HSE06 single point, 3 runs (168 atoms): 392 to 545 s each on 16 vCPUs (AMD EPYC)."]}